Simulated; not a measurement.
{"formula": "MnScInBr6", "space_group": "P312", "property": "relaxed structure and formation energy", "method": {"name": "r²SCAN+U+rVV10 (U = 1.7 eV on Mn)", "program": "dft", "known_error": "On oxides and halides with a U in our tests, it missed measured formation enthalpies by 0.03 eV per atom and volumes by 2% on average. Its competing phases and elements may have used any of our builds. Put on one zero, their energies agreed within 0.13 meV per atom in nine of ten, but about one magnetic run in fifty ended in another state."}, "notes": ["A learned potential took the relaxation's first steps, and DFT finished it. No distortion of lower symmetry was looked for, except any that an order of spins or orbitals brings, so the crystal may be unstable against one.", "The hull is built from a list of measured and predicted phases of these elements, in the same method. Most of those were relaxed by a learned potential and then loosely by DFT, which in a few left the potential's cell as it was.", "The energies of the metals with a U, and of O₂, F₂ and Cl₂, each have a shift that is fitted to measured formation enthalpies.", "Through its 6 Br, Mn shares edges with 3 Sc, and corners with 6 In. Through its 6 Br, Sc shares edges with 3 Mn, and corners with 6 In. Through its 6 Br, In shares corners with 6 Mn and 6 Sc.", "Our list of phases has no other structure of this formula, so none was compared.", "Its gap is called direct or indirect in the zone of the magnetic cell, which is twice as large as the crystal's primitive cell and folds its bands.", "In our tests on five chlorides and bromides, the gap in r²SCAN with a U was up to 1.5 eV too narrow.", "r²SCAN+U+rVV10 can choose the wrong magnetic order, or give one to a crystal that really has none."], "values": {"formation_energy_eV_per_atom": -1.422, "energy_above_hull_meV_per_atom": 32, "band_gap_eV": 2.21, "gap_is_direct": false, "least_direct_gap_eV": 2.22, "density_g_per_cm3": 4.02, "volume_Å3_per_atom": 31.86, "magnetic_order": "antiferromagnetic", "kind_of_order_is_decided_in_this_method": true, "net_moment_μB_per_formula_unit": 0.0, "dimensions_of_bonding": 3, "is_polar": false, "nearest_neighbours_Å": {"Sc–Br": 2.65, "Mn–Br": 2.69, "In–Br": 3.21}, "neighbours": {"Mn": "6 Br at 2.69 Å [MnBr₆ octahedron, angles 83 to 98°]", "Sc": "6 Br at 2.65 Å [ScBr₆ octahedron, angles 84 to 98°]", "In": "6 Br at 3.21 Å [InBr₆ octahedron]", "Br": "1 Sc at 2.65 Å, 1 Mn at 2.69 Å (Sc–Br–Mn 97°) and 1 In at 3.21 Å"}, "shortest_distances_of_other_pairs_Å": {"Mn–Sc": 3.99}, "lowest_mixture_of_other_formulas": [{"formula": "MnInBr3", "space_group": "Pnma", "share_of_atoms": 0.556, "formation_energy_eV_per_atom": -1.054, "structure_is_from": "the Materials Project"}, {"formula": "ScBr3", "space_group": "R-3", "share_of_atoms": 0.444, "formation_energy_eV_per_atom": -1.954, "structure_is_by_analogy": true}], "energy_above_that_mixture_meV_per_atom": 32}, "structure": {"cell": {"a": 6.907, "c": 6.94}, "sites": [["Mn", "1a", 0, 0, 0], ["Sc", "1c", "1/3", "2/3", 0], ["In", "1f", "2/3", "1/3", 0.5], ["Br", "6l", 0.0411, 0.3371, 0.2225]], "relaxed_in": "r²SCAN+U+rVV10 (U = 1.7 eV on Mn)", "before_relaxation": {"source": "a calculated one from the Alexandria database", "space_group": "P312", "cell": {"a": 6.959, "c": 7.271}, "sites": [["Mn", "1a", 0, 0, 0], ["Sc", "1c", "1/3", "2/3", 0], ["In", "1f", "2/3", "1/3", 0.5], ["Br", "6l", 0.0392, 0.3356, 0.2119]]}}, "notes_on_the_results": {"notes": ["The lowest orders that were compared lie within 1 meV per magnetic atom of each other, so in this method the crystal would order only below about 10 K, if at all, unless other pairs of spins couple more strongly.", "The formation energy is relative to Mn's fitted energy, hcp Sc (ferromagnetic in r²SCAN+rVV10, unlike the real metal; the moments lower that metal by about 40 meV per Sc atom), fcc In and solid Br₂.", "Occupations of the d shells' natural orbitals, out of 1 for each spin, with U = 1.7 eV on Mn: Mn, majority 1.00 × 5 and minority 0.10 × 2, 0.03 × 2, 0.02."]}, "run_times": {"relaxation_and_ground_state": ["The learned potential PET-OMat, first guess at the structure, which DFT may not use (9 atoms): 8 s on 4 vCPUs (Intel Xeon).", "r²SCAN+U+rVV10 single point, 6 runs (spin-polarised): from 10 s (9 atoms, 24 k-points, light settings) to 46 s (18 atoms, 12 k-points, light settings) on 4 vCPUs (Intel Xeon), summing to 3.0 min.", "r²SCAN+U+rVV10 relaxation, 3 runs (spin-polarised): from 9 s (9 atoms, 150 k-points, 2 steps) to 33 s (9 atoms, 4×4×4 k-mesh, 7 steps) on 16 vCPUs, summing to 56 s.", "r²SCAN+U+rVV10 single point with band energies, 2 runs (18 atoms, 75 k-points, spin-polarised): 24 s (bands at 9 k-points) and 42 s (bands at 28 k-points) on 16 vCPUs (Intel Xeon).", "Together these used 45 vCPU-minutes."]}}